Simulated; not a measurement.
{"reaction": "Sn(NH2)(NMe2)3 → Sn(NH2)(NMe2)2 + NMe2", "what": "Loss of NMe2 from amidotris(dimethylamido)tin as a radical, in the gas", "ligands": {"NH2": "amido", "NMe2": "dimethylamido"}, "about": "Each species is calculated as one uncharged molecule in vacuum, in its lowest form found, whatever its form in a real solid, liquid or vapour. Molecules are chosen to fill series, and some have never been made.", "series": ["Loss of NMe2 from M(NH2)(NMe2)3 as a radical, in the gas", "Loss of X from Sn(NH2)X3 as a radical, in the gas", "Loss of NMe2 from Sn(NMe2)3Z as a radical, in the gas", "Loss of NMe2 from Sn(NMe2)ₙ(NH2)₄₋ₙ as a radical, in the gas"], "method": {"program": "The DFT code, in Gaussian basis sets, with all electrons and scalar relativity (X2C).", "structures": "Shapes, conformers and spins were searched with the learned potential OrbMol-v2. The lowest few of each spin were then relaxed in PBE0-D3(BJ), which also gave the harmonic vibrations. That used x2c-TZVPPall on C and H, and the energies' basis on other atoms.", "energies": "Single points on those structures, each with a search for lower electronic states, in x2c-TZVPPall (quadruple zeta from K on) with added diffuse functions, and with no counterpoise correction. Open shells are unrestricted, and so is a singlet where that lowers it. Each species has the spin that is lowest in ωB97M-V, which is the main method. ωB97M(2) is a double hybrid.", "CCSD(T)": "On restricted Hartree–Fock orbitals, in x2c-TZVPPall, plus MP2's change on going to x2c-QZVPPall with added diffuse functions. Hf to Hg instead have cc-pwCVTZ-PP and cc-pwCVQZ-PP, with core potentials. The valence is correlated, with any shells just under it, and the rest is frozen. It isn't extrapolated to a complete basis.", "thermal_terms": "An ideal gas at 1 bar, of rigid rotors with PBE0-D3(BJ)'s unscaled harmonic vibrations. The entropy of modes under about 100 cm⁻¹ is damped by Grimme's formula. Only one conformer counts, so entropies and free energies of floppy molecules are rough. All the methods share these terms, and the spin–orbit shift.", "charges_and_bond_orders": "Intrinsic charges and spin populations come from the DFT code's own form of intrinsic atomic orbitals, and bond orders are Wiberg–Mayer indices in similar orbitals.", "spin_orbit_coupling": "Its shift is that of self-consistent two-component PBE0, in a triple-zeta basis with spin–orbit core potentials on heavy atoms. A light degenerate radical has its first-order lowering instead, and a free F, Cl or Br atom has its hydride's shift plus that lowering (an atom's from the DFT code's built-in PBE atom)."}, "check_against_measurements": "This reaction counts as unchecked, as the check had too few cases like it. On 36 measured main-group bond enthalpies (nearly all to H, halogens or alkyls, and none of them to Ga or In), ωB97M-V is off by a mean of 10 kJ/mol (3.1%), and passes the marks that were set beforehand.", "check_of_the_search": "Of 139 random reactions that were searched again, with 2.5 times the effort and other random starts, 0 of 263 species and 2 of 32 saddles came out over 4 kJ/mol lower. The largest fall in a barrier was 41 kJ/mol (13%). The reaction enthalpies moved by a mean of 0.1 kJ/mol (0.04%). That leaves out 1 whose repeat hadn't ended.", "products_less_reactants": {"enthalpy_at_298_K_kJ_per_mol": {"ωB97M-V": 240.0, "PBE0-D3(BJ)": 214.9, "r²SCAN-D4": 186.2, "ωB97M(2)": 247.3, "CCSD(T)": 246.9}, "agreement": "The 5 values agree on its sign. They span 61 kJ/mol, or 25% of ωB97M-V's.", "its_parts_kJ_per_mol": {"ωB97M-V electronic energy": 253.4, "spin–orbit shift": -0.2, "PBE0-D3(BJ) zero-point energy": -14.5, "heating to 298 K": 1.3}, "PBE0-D3(BJ)_entropy_at_298_K_J_per_mol_K": 197, "ωB97M-V_Gibbs_energy_at_1_bar_kJ_per_mol": {"298 K": 181, "500 K": 140, "700 K": 98}, "D3(BJ)_dispersion's_part_of_PBE0's_value_kJ_per_mol": 18.6}, "the_broken_bond_in_PBE0-D3(BJ)": {"ligand": "NMe2", "distances_Å": {"Sn–N": 2.02}, "bond_order": 0.78, "relaxed_force_constant_N_per_m": 260, "ligand's_intrinsic_charge_e": -0.37, "ligand's_Bader_charge_e": -0.54, "electronic_energy_to_part_the_unrelaxed_fragments_kJ_per_mol": 260, "their_relaxation_afterwards_kJ_per_mol": {"the rest": -31, "the ligand": -2}}, "ceilings_on_the_rate": {"method": "A rough ceiling, as no path was searched: the equilibrium constant, times the rate at which the two products would rejoin if every collision of hard spheres 5 Å across did so, and at most kT/h. A barrier to rejoining, a change of spin or the need to line up makes the real rate lower, perhaps by powers of ten. It's the forward rate alone, in the high-pressure limit, so a small molecule at a reactor's pressure can be far slower, and a surface far faster. The rates aren't checked against measurements, and an error of 10 kJ/mol changes one 8-fold at 300 °C. The methods share their entropies, whose error can be tenfold too, and isn't in the spread.", "200 °C": {"log10_of_the_rate_per_s": {"ωB97M-V": -6.2, "PBE0-D3(BJ)": -3.4, "r²SCAN-D4": -0.3, "ωB97M(2)": -7.0, "CCSD(T)": -7.0}, "spread_across_methods_in_powers_of_ten": 6.8, "in_ωB97M-V": {"set_by": "the products' parting", "ΔH_kJ_per_mol": 239, "log10_of_the_prefactor_of_exp(−ΔH/RT)_per_s": 20.1}}, "300 °C": {"log10_of_the_rate_per_s": {"ωB97M-V": -1.6, "PBE0-D3(BJ)": 0.7, "r²SCAN-D4": 3.3, "ωB97M(2)": -2.3, "CCSD(T)": -2.2}, "spread_across_methods_in_powers_of_ten": 5.6, "in_ωB97M-V": {"set_by": "the products' parting", "ΔH_kJ_per_mol": 238, "log10_of_the_prefactor_of_exp(−ΔH/RT)_per_s": 20.1}}, "400 °C": {"log10_of_the_rate_per_s": {"ωB97M-V": 1.7, "PBE0-D3(BJ)": 3.6, "r²SCAN-D4": 5.8, "ωB97M(2)": 1.1, "CCSD(T)": 1.1}, "spread_across_methods_in_powers_of_ten": 4.7, "in_ωB97M-V": {"set_by": "the products' parting", "ΔH_kJ_per_mol": 237, "log10_of_the_prefactor_of_exp(−ΔH/RT)_per_s": 20.0}}}, "species": [{"species": "Sn(NH2)(NMe2)3", "name": "amidotris(dimethylamido)tin", "formula": "C6H20N4Sn", "spin": "singlet", "starts_relaxed": {"by the learned potential": 32, "by DFT, until clearly higher": 2}, "in_PBE0-D3(BJ)": {"bonds_to_the_centre": [{"ligand": "NH2", "count": 1, "distances_Å": {"Sn–N": 2.03}, "bond_order": 0.82, "relaxed_force_constant_N_per_m": 256, "ligand's_intrinsic_charge_e": -0.38}, {"ligand": "NMe2", "count": 3, "distances_Å": {"Sn–N": 2.019}, "bond_order": 0.78, "relaxed_force_constant_N_per_m": 261, "ligand's_intrinsic_charge_e": -0.37}], "angles_degrees": {"N–Sn–N": [103, 104, 121, 122]}, "centre's_charge_e": {"intrinsic": 1.5, "Bader": 2.17}, "dipole_moment_D": 0.59, "highest_filled_level_eV": -5.75, "orbital_gap_eV": 5.24, "zero_point_energy_kJ_per_mol": 709.8, "entropy_at_298_K_J_per_mol_K": 559, "strongest_harmonic_infrared_bands_[cm⁻¹,km/mol]": [[547, 167], [991, 314], [1234, 193], [2954, 673], [3007, 356]], "atoms_Å": "Sn 0.000 0.000 0.000; N -0.988 1.769 0.130; H -1.475 1.883 1.010; H -1.666 1.892 -0.610; C 1.823 1.211 2.052; N 1.190 -0.015 1.632; C 2.002 -1.178 1.890; H 2.812 1.363 1.591; H 1.972 1.211 3.140; H 1.204 2.074 1.802; H 2.169 -1.297 2.969; H 1.507 -2.083 1.531; H 2.994 -1.125 1.413; C -1.464 -2.236 1.366; N -0.950 -1.778 0.099; C -1.745 -2.219 -1.020; H -0.859 -1.854 2.190; H -1.442 -3.333 1.415; H -2.507 -1.927 1.542; H -1.347 -1.825 -1.956; H -2.800 -1.910 -0.945; H -1.735 -3.315 -1.088; C 1.290 1.240 -2.410; N 0.774 0.008 -1.865; C 1.501 -1.150 -2.323; H 2.360 1.389 -2.195; H 1.177 1.253 -3.502; H 0.748 2.099 -2.011; H 2.578 -1.100 -2.094; H 1.106 -2.061 -1.868; H 1.408 -1.256 -3.412"}}, {"species": "Sn(NH2)(NMe2)2", "name": "amidobis(dimethylamido)tin", "formula": "C4H14N3Sn", "spin": "doublet", "⟨S²⟩_in_ωB97M-V": 0.763, "starts_relaxed": {"by the learned potential": 32, "by DFT, until clearly higher": 2}, "in_PBE0-D3(BJ)": {"bonds_to_the_centre": [{"ligand": "NH2", "count": 1, "distances_Å": {"Sn–N": 2.059}, "bond_order": 0.87, "relaxed_force_constant_N_per_m": 216, "ligand's_intrinsic_charge_e": -0.36}, {"ligand": "NMe2", "count": 2, "distances_Å": {"Sn–N": 2.067}, "bond_order": 0.85, "relaxed_force_constant_N_per_m": 190, "ligand's_intrinsic_charge_e": -0.28}], "angles_degrees": {"N–Sn–N": [99, 101]}, "centre's_charge_e": {"intrinsic": 0.93, "Bader": 1.42}, "centre's_intrinsic_spin_population": 0.37, "dipole_moment_D": 0.99, "highest_filled_level_eV": -5.33, "orbital_gap_eV": 2.39, "zero_point_energy_kJ_per_mol": 492.5, "entropy_at_298_K_J_per_mol_K": 477, "strongest_harmonic_infrared_bands_[cm⁻¹,km/mol]": [[518, 104], [976, 105], [2959, 551], [2966, 133], [3009, 164]], "atoms_Å": "Sn 0.000 0.000 0.000; N 1.330 0.244 -1.553; H 1.999 -0.509 -1.653; H 1.853 1.107 -1.455; C -1.868 -0.347 -2.382; N -1.809 0.052 -0.999; C -3.020 -0.253 -0.283; H -2.100 -1.415 -2.512; H -0.920 -0.133 -2.876; H -2.659 0.216 -2.896; H -3.863 0.302 -0.717; H -3.287 -1.320 -0.317; H -2.938 0.037 0.767; C 1.126 2.229 1.718; N 0.061 1.912 0.801; C -1.164 2.593 1.128; H 1.350 3.304 1.673; H 0.888 1.994 2.766; H 2.040 1.691 1.452; H -1.930 2.367 0.385; H -0.996 3.678 1.122; H -1.557 2.338 2.126"}}, {"species": "NMe2", "name": "dimethylaminyl radical", "formula": "C2H6N", "smiles": "C[N]C", "spin": "doublet", "⟨S²⟩_in_ωB97M-V": 0.754}], "run_times": ["search over shapes, conformers and spins, with the learned potential OrbMol-v2, 3 runs (9 to 31 atoms): 11 to 840 s each on 4 vCPUs (AMD EPYC).", "PBE0-D3(BJ) relaxations and vibrations, in the DFT code (31 atoms): 198 s on 16 vCPUs (AMD EPYC).", "single points in four functionals, with PBE0's charges and bond orders, in the DFT code (31 atoms): 86 s on 16 vCPUs (AMD EPYC).", "PBE0-D3(BJ) relaxations and vibrations, in the DFT code (22 atoms): 578 s on 8 vCPUs (AMD EPYC).", "single points in four functionals, with PBE0's charges and bond orders, in the DFT code (22 atoms): 185 s on 8 vCPUs (AMD EPYC).", "PBE0-D3(BJ) relaxations and vibrations, in the DFT code (9 atoms): 16 s on 4 vCPUs (AMD EPYC).", "single points in four functionals, with PBE0's charges and bond orders, in the DFT code (9 atoms): 31 s on 4 vCPUs (AMD EPYC).", "PBE0 single points without and with spin–orbit coupling, in the DFT code, 2 runs (22 to 31 atoms): 15 to 134 s each on 8 vCPUs (AMD EPYC).", "CCSD(T) in a triple-zeta basis, and MP2 in a quadruple-zeta one, in the DFT code, 2 runs (22 to 31 atoms): 59 to 60 s each on one H200.", "PBE0 single points without and with spin–orbit coupling, in the DFT code (9 atoms): 23 s on 4 vCPUs (AMD EPYC).", "CCSD(T) in a triple-zeta basis, and MP2 in a quadruple-zeta one, in the DFT code (9 atoms): 28 s on 8 vCPUs (AMD EPYC).", "PBE0-D3(BJ) single points of the two unrelaxed fragments, in the DFT code (22 atoms): 16 s on 8 vCPUs (AMD EPYC)."]}